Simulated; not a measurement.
{"formula": "Sn5Te4S", "space_group": "I4/mmm", "property": "electric field gradients and quadrupole couplings", "method": {"name": "r²SCAN+rVV10", "program": "dft", "known_error": "In our tests on 74 crystals, 83 quadrupole couplings of various elements lay typically 10% from the measured ones, and within 25% four times in five, though small ones can be far off."}, "notes": ["The gradients are for atoms at rest. Vzz is the tensor's principal value of largest size. A coupling is the size of eQVzz/h, for the isotope's tabulated quadrupole moment Q (Stone, IAEA, INDC(NDS)-0833, 2021). A site's number counts its element's sites in the structure's order.", "Spin–orbit coupling is left out, which can move the gradients at and beside Sn and Te. In our tests it moved some heavy elements' by next to nothing, and Bi's in Bi₂Se₃ by over half."], "caution": "The crystal's structure or ground state is in some doubt; see the notes after the results.", "structure": {"cell": {"a": 4.416, "c": 31.101}, "sites": [["Sn", "2a", 0, 0, 0], ["Sn", "4e", 0, 0, 0.2016], ["Sn", "4e", 0, 0, 0.408], ["Te", "4e", 0, 0, 0.0995], ["Te", "4e", 0, 0, 0.3021], ["S", "2b", 0, 0, 0.5]], "relaxed_in": "r²SCAN+rVV10", "starting_structure": "a calculated one from the Alexandria database"}, "values": {"sites": {"Sn1": {"Vzz_1e21_V_per_m2": -16.5, "asymmetry": 0.0}, "Sn2": {"Vzz_1e21_V_per_m2": 2.16, "asymmetry": 0.0}, "Sn3": {"Vzz_1e21_V_per_m2": 4.81, "asymmetry": 0.0}, "Te1": {"Vzz_1e21_V_per_m2": -1.19, "asymmetry": 0.0}, "Te2": {"Vzz_1e21_V_per_m2": -1.27, "asymmetry": 0.0}, "S": {"Vzz_1e21_V_per_m2": 2.06, "asymmetry": 0.0, "Vzz_axis": "along c (towards a neighbouring Sn)", "isotope": "33S", "quadrupole_coupling_size_MHz": 3.45, "highest_NQR_line_MHz": 1.72}}}, "ground_state": {"method": "r²SCAN+rVV10", "program": "dft", "energy_above_hull_meV_per_atom": 56, "magnetic_order": "none"}, "notes_on_the_results": {"notes": ["By Löwdin's projections, S's p orbital along the axis of Vzz holds 1.48 electrons, and the two across it 1.57 each on average. These counts move charge from anions to cations, so they compare only between sites with like neighbours, and to about 0.03 electron. In our tests an imbalance of under 0.2 electron followed the gradient poorly.", "At Sn1, Sn2, Sn3, Te1 and Te2, a coarser mesh of k-points may change the gradient by up to a quarter, or by 0.04 × 10²¹ V/m² where it is small.", "The remaining notes are on the crystal's structure and ground state.", "The ground state's bands, in r²SCAN+rVV10, touch or overlap only slightly, and that functional can close a real gap."]}, "run_times": {"this_property": ["r²SCAN+rVV10 single point with electric field gradients, 2 runs (10 atoms): 14 s (1,323 k-points) and 15 s (675 k-points) on 16 vCPUs (AMD EPYC).", "r²SCAN+rVV10 single point (10 atoms, 288 k-points): 36 s on 4 vCPUs (AMD EPYC).", "Together these used 10 vCPU-minutes."]}}